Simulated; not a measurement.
{"formula": "MgS", "space_group": "Fm-3m", "property": "the electronic and static permittivities, Born charges and optical vibrations at Γ", "method": {"name": "the dielectric response, starting from the crystal as relaxed in r²SCAN", "program": "our DFT code", "run_in": "r²SCAN", "as_run": ["Our DFT code calculated the response to a field and the vibrations at Γ by perturbation theory in r²SCAN, for the relaxed crystal. The k-mesh may be coarse for the vibrations. It wasn't refined further, since a small error in their forces would change the static permittivity by under 4%."], "by_quantity": ["birefringence: r²SCAN, of the electrons alone, at long wavelengths; in size", "refractive index: r²SCAN, of the electrons alone, at long wavelengths"], "in_general": "Perturbation theory gives the electronic permittivity and, except in most magnets, the Born charges. Where it can't take the ground state's functional, another stands in. Harmonic vibrations give the ions' part. Against measurements, r²SCAN's electronic permittivity was typically 5% off (HSE06's 2%), at worst 31% high or 66% low, and the top frequency 3%. Across 120 crystals, r²SCAN's static permittivity was typically 4% off below 20, and 21% above. Our DFT code gives the electrons' response and force constants. A repeat uses VASP. Our own scripts take slopes where runs give only forces or Berry phases, impose symmetry and sum rules, find the modes, and apply Gonze and Lee's formulas."}, "notes": ["Our DFT code calculated the response to a field and the vibrations at Γ by perturbation theory in r²SCAN, for the relaxed crystal. The k-mesh may be coarse for the vibrations. It wasn't refined further, since a small error in their forces would change the static permittivity by under 4%."], "values": {"electronic_permittivity": 4.9, "static_permittivity": 14.5, "refractive_index": 2.213, "birefringence": 0, "lowest_optical_vibration_at_Γ_in_cm⁻¹": 236, "highest_vibration_at_Γ_without_the_longitudinal_shift_in_cm⁻¹": 236, "highest_vibration_at_Γ_with_the_longitudinal_shift_in_cm⁻¹": 407}, "structure": {"cell": {"a": 5.204}, "sites": [["Mg", "4a", 0, 0, 0], ["S", "4b", 0.5, 0.5, 0.5]], "relaxed_in": "r²SCAN", "starting_structure": "a measured one from the Crystallography Open Database"}, "notes_on_the_results": {"notes": ["Electronic permittivity ε∞, with the ions held: 4.90. Well below the gap and above the vibrations, the mean gives a refractive index of 2.213.", "Born charges in e, as means over directions: Mg +2.31, S −2.31.", "Static permittivity, with the ions free and the cell held: 14.5. The ions' part comes from the vibration at 236 cm⁻¹, whose kinetic energy is 57% Mg and 43% S.", "Optical vibrations at Γ, without the longitudinal shift, in cm⁻¹: 236* (×3). Those marked * are infrared-active. With the field that a long polar wave brings, the highest frequency in any direction is 407 cm⁻¹."]}, "run_times": {"this_calculation": ["Our DFT code, r²SCAN DFPT Γ-point phonons, permittivity and Born charges with their ground state (2 atoms, 6×6×6 k-mesh, 6×6×6 k-mesh for the field's response in a reduced basis): 10 s on 4 vCPUs (AMD EPYC)."]}}